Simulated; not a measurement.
{"series": "surface segregation, as the crystal changes (dopant: Al; its sublattice: cation sites; face: (001)-2×4 with mixed dimers; cover: none)", "what_changes": "the crystal", "about": "These values are gathered from the members' own records, and the series may have further members that aren't given here. A pair of members is compared in the methods that have both. The methods disagree on it if two put it in opposite orders, each by more than any stated margin, and it's otherwise too close to tell if one is within that margin. Signs are counted likewise. A percentage is null where the mean size is within the margin. Agreement between methods doesn't show that they're right.", "quantities": [{"quantity": "the segregation energy from a deep layer to the lowest site in the outermost layer of the atoms that it replaces, with any cover left in place, in eV", "methods_and_checks": ["Plane-wave PAW DFT on slabs in the DFT code, with no zero-point terms. The structures were relaxed with r²SCAN+rVV10, and any other method is a single point on those. This sort of step missed our check against measurements. Against 6 measured segregation enthalpies on Si(001) and Ge(001), r²SCAN+rVV10 was off by 0.29 eV on average (53% of their mean size), and too low in 4. On the same structures the error was 0.30 eV (53%) in HSE06-D3(BJ), 0.26 eV (47%) in rev-vdW-DF2, 0.28 eV (51%) in RPBE. Of 9 differences over 0.3 eV between those cases, r²SCAN+rVV10 had the right sign in 8, and was off by 0.39 eV (72%) on average. The references are all one laboratory's, from growth that may not have reached equilibrium, and no compound was checked. RPBE has no dispersion term, so can put a state that dispersion binds, as it does a large adsorbed molecule, far too high. The methods' agreement is therefore also counted without it. "], "members": [{"member": "GaP", "r²SCAN+rVV10": 0.53, "HSE06-D3(BJ)": 0.54, "rev-vdW-DF2": 0.57, "RPBE": 0.59, "ωB97M-V": 0.53}, {"member": "InP", "r²SCAN+rVV10": 0.98, "HSE06-D3(BJ)": 0.97, "rev-vdW-DF2": 1.01, "RPBE": 0.99, "ωB97M-V": 0.95}], "agreement": {"margin": 0.03, "all methods but RPBE": {"on_each_member's_sign": {"agree": 2, "disagree": 0}, "on_each_pair's_order": {"agree": 1, "disagree": 0}}, "all methods": {"on_each_member's_sign": {"agree": 2, "disagree": 0}, "on_each_pair's_order": {"agree": 1, "disagree": 0}}, "HSE06-D3(BJ) against r²SCAN+rVV10": {"on_each_member's_sign": {"agree": 2, "disagree": 0}, "on_each_pair's_order": {"agree": 1, "disagree": 0}, "mean_difference": 0.0, "mean_absolute_difference_as_percent_of_the_mean_size": 1.3, "mean_absolute_difference_in_changes_between_members_as_percent_of_their_mean_size": 4.4}, "rev-vdW-DF2 against r²SCAN+rVV10": {"on_each_member's_sign": {"agree": 2, "disagree": 0}, "on_each_pair's_order": {"agree": 1, "disagree": 0}, "mean_difference": 0.035, "mean_absolute_difference_as_percent_of_the_mean_size": 4.6, "mean_absolute_difference_in_changes_between_members_as_percent_of_their_mean_size": 2.2}, "ωB97M-V against r²SCAN+rVV10": {"on_each_member's_sign": {"agree": 2, "disagree": 0}, "on_each_pair's_order": {"agree": 1, "disagree": 0}, "mean_difference": -0.015, "mean_absolute_difference_as_percent_of_the_mean_size": 2.0, "mean_absolute_difference_in_changes_between_members_as_percent_of_their_mean_size": 6.7}, "RPBE against r²SCAN+rVV10": {"on_each_member's_sign": {"agree": 2, "disagree": 0}, "on_each_pair's_order": {"agree": 1, "disagree": 0}, "mean_difference": 0.035, "mean_absolute_difference_as_percent_of_the_mean_size": 4.6, "mean_absolute_difference_in_changes_between_members_as_percent_of_their_mean_size": 11.1}}}, {"quantity": "the segregation energy from a deep layer to the lowest site in the second outermost layer of the atoms that it replaces, with any cover left in place, in eV", "methods_and_checks": ["Plane-wave PAW DFT on slabs in the DFT code, with no zero-point terms. The structures were relaxed with r²SCAN+rVV10, and any other method is a single point on those. This sort of step missed our check against measurements. Against 6 measured segregation enthalpies on Si(001) and Ge(001), r²SCAN+rVV10 was off by 0.29 eV on average (53% of their mean size), and too low in 4. On the same structures the error was 0.30 eV (53%) in HSE06-D3(BJ), 0.26 eV (47%) in rev-vdW-DF2, 0.28 eV (51%) in RPBE. Of 9 differences over 0.3 eV between those cases, r²SCAN+rVV10 had the right sign in 8, and was off by 0.39 eV (72%) on average. The references are all one laboratory's, from growth that may not have reached equilibrium, and no compound was checked. RPBE has no dispersion term, so can put a state that dispersion binds, as it does a large adsorbed molecule, far too high. The methods' agreement is therefore also counted without it. "], "members": [{"member": "GaP", "r²SCAN+rVV10": 0.08, "HSE06-D3(BJ)": 0.08, "rev-vdW-DF2": 0.13, "RPBE": 0.13, "ωB97M-V": 0.07}, {"member": "InP", "r²SCAN+rVV10": 0.32, "HSE06-D3(BJ)": 0.31, "rev-vdW-DF2": 0.33, "RPBE": 0.29, "ωB97M-V": 0.3}], "agreement": {"margin": 0.03, "all methods but RPBE": {"on_each_member's_sign": {"agree": 2, "disagree": 0}, "on_each_pair's_order": {"agree": 1, "disagree": 0}}, "all methods": {"on_each_member's_sign": {"agree": 2, "disagree": 0}, "on_each_pair's_order": {"agree": 1, "disagree": 0}}, "HSE06-D3(BJ) against r²SCAN+rVV10": {"on_each_member's_sign": {"agree": 2, "disagree": 0}, "on_each_pair's_order": {"agree": 1, "disagree": 0}, "mean_difference": -0.005, "mean_absolute_difference_as_percent_of_the_mean_size": 2.5, "mean_absolute_difference_in_changes_between_members_as_percent_of_their_mean_size": 4.2}, "rev-vdW-DF2 against r²SCAN+rVV10": {"on_each_member's_sign": {"agree": 2, "disagree": 0}, "on_each_pair's_order": {"agree": 1, "disagree": 0}, "mean_difference": 0.03, "mean_absolute_difference_as_percent_of_the_mean_size": 15.0, "mean_absolute_difference_in_changes_between_members_as_percent_of_their_mean_size": 16.7}, "ωB97M-V against r²SCAN+rVV10": {"on_each_member's_sign": {"agree": 2, "disagree": 0}, "on_each_pair's_order": {"agree": 1, "disagree": 0}, "mean_difference": -0.015, "mean_absolute_difference_as_percent_of_the_mean_size": 7.5, "mean_absolute_difference_in_changes_between_members_as_percent_of_their_mean_size": 4.2}, "RPBE against r²SCAN+rVV10": {"on_each_member's_sign": {"agree": 2, "disagree": 0}, "on_each_pair's_order": {"agree": 1, "disagree": 0}, "mean_difference": 0.01, "mean_absolute_difference_as_percent_of_the_mean_size": 20.0, "mean_absolute_difference_in_changes_between_members_as_percent_of_their_mean_size": 33.3}}}]}